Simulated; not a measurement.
{"material": "amorphous Si₀.₈Ge₀.₂O₂ on GaN", "family": "amorphous insulators on GaN and silicon carbide", "design": {"channel": "GaN", "host": "Si", "guest": "Ge", "share": 0.2, "nitrogen": 0}, "what": "one periodic stack of amorphous Si₀.₈Ge₀.₂O₂ and GaN(0001), with two interfaces", "formula": "Ga120Ge8H18N120O89Si32", "method": "Quenched from the melt with the learned potential PET-MAD, and partly relaxed in r²SCAN with the channel's inner planes held. The barriers use this stack's line-up, HSE06 edges for the channel, and dielectric-dependent PBE0 edges for the vibrating glass. The channel is two mirrored halves, whose backs are capped with hydrogen and face each other across a gap.", "check_against_measurements": {"summary": "Barriers for holes were compared with 18 photoemission values from three groups, mostly of simple oxides on GaN. A change of insulator within one group's values was 0.63 eV off, against 1.03 eV for predicting no change, but among the metal oxides alone it was hardly better than predicting no change. Barriers for electrons failed the same check (1.6 eV off, no better than no change), and oxynitrides, the interface's own dipole and the other properties are unchecked.", "properties": {"barrier for holes": {"bar": "missed, with an error in a change of 0.63 eV, where 0.5 was allowed and predicting no change gives 1.03", "least_change_taken_as_resolved": "0.65 eV"}}, "failed": {"barrier for electrons": "an error in a change of 1.63 eV, against a bar of 0.50 and 1.60 for predicting no change"}}, "known_limit": "Against 12 measured cases on GaN and SiC, ten of this method's conduction edges were within about 0.8 eV, as often high as low. MgO's was about 3 eV too low, and that of an oxide of Al and Ti 1.5 eV too high. So a change in the barrier for electrons between insulators was no better than predicting none.", "caveats": ["By our own rule, a cell is partly crystallised if its cations' strongest Bragg peak is over half a perfect crystal's. Glassy ones have 0.15 to 0.4 of it, and some lie between.", "The hybrid's gaps of these glasses can miss those of real films by about 2 eV either way. Silica's is 9.9 eV against a measured 8.9 (Afanas'ev and Stesmans, 2000), and MgO's barriers on GaN are 2.3 eV for holes and 0.1 for electrons, against a measured 1.2 and 2.8 (Supardan and colleagues, 2019)."], "against_photoemission": "This very pair wasn't compared. In the check's SiO₂ on GaN, the barrier for holes is within 0.1 eV of the median of 2 series of measurements (whose values span 1.2 eV). This design may miss by another amount.", "quench_ps": 13.8, "partly_crystallised": false, "strongest_bragg_peak_of_the_cations": 0.186, "barriers_ev": {"electrons": 2.742, "holes": 2.992}, "r2scan_gap_at_one_k_point_ev": 2.371, "largest_force_left_ev_angstrom": 0.076, "structure_from_learned_potential": {"lattice_angstrom": [[9.567, 5.524, 0.0], [-9.567, 5.524, 0.0], [0.0, 0.0, 47.154]], "sites_fractional": [["Ga", 0.9963, 0.5011, 0.5917], ["Ga", 0.1629, 0.8356, 0.5928], ["Ga", 0.9949, 0.996, 0.5991], ["Ga", 0.1661, 0.3349, 0.593], ["Ga", 0.3346, 0.6717, 0.5895], ["Ga", 0.3359, 0.1713, 0.5974], ["Ga", 0.4957, 0.4988, 0.5943], ["Ga", 0.6606, 0.8272, 0.595], ["Ga", 0.5092, 0.0063, 0.5988], ["Ga", 0.6631, 0.3353, 0.597], ["Ga", 0.8399, 0.6856, 0.5942], ["Ga", 0.8324, 0.1691, 0.5956], ["N", 0.166, 0.6671, 0.5804], ["N", 0.3376, 0.0007, 0.5838], ["N", 0.169, 0.1699, 0.582], ["N", 0.3309, 0.5041, 0.5804], ["N", 0.4991, 0.8388, 0.5812], ["N", 0.4999, 0.3343, 0.5811], ["N", 0.6619, 0.6616, 0.5802], ["N", 0.8296, 0.0003, 0.5833], ["N", 0.6686, 0.1717, 0.582], ["N", 0.8312, 0.5075, 0.5833], ["N", 0.0054, 0.8447, 0.5789], ["N", 0.9997, 0.3357, 0.5804], ["Ga", 0.1662, 0.667, 0.5387], ["Ga", 0.3353, 0.0012, 0.5413], ["Ga", 0.1672, 0.1656, 0.5408], ["Ga", 0.3334, 0.4995, 0.5389], ["Ga", 0.5017, 0.8361, 0.5396], ["Ga", 0.4998, 0.3327, 0.5404], ["Ga", 0.6658, 0.6655, 0.5397], ["Ga", 0.8342, 0.0002, 0.5412], ["Ga", 0.6668, 0.1672, 0.5407], ["Ga", 0.831, 0.5007, 0.5405], ["Ga", 0.0003, 0.8355, 0.539], ["Ga", 0.9997, 0.3327, 0.5393], ["N", 0.0, 0.5, 0.5264], ["N", 0.1667, 0.8333, 0.5264], ["N", 0.0, 0.0, 0.5264], ["N", 0.1667, 0.3333, 0.5264], ["N", 0.3333, 0.6667, 0.5264], ["N", 0.3333, 0.1667, 0.5264], ["N", 0.5, 0.5, 0.5264], ["N", 0.6667, 0.8333, 0.5264], ["N", 0.5, 0.0, 0.5264], ["N", 0.6667, 0.3333, 0.5264], ["N", 0.8333, 0.6667, 0.5264], ["N", 0.8333, 0.1667, 0.5264], ["Ga", 0.0, 0.5, 0.4849], ["Ga", 0.1667, 0.8333, 0.4849], ["Ga", 0.0, 0.0, 0.4849], ["Ga", 0.1667, 0.3333, 0.4849], ["Ga", 0.3333, 0.6667, 0.4849], ["Ga", 0.3333, 0.1667, 0.4849], ["Ga", 0.5, 0.5, 0.4849], ["Ga", 0.6667, 0.8333, 0.4849], ["Ga", 0.5, 0.0, 0.4849], ["Ga", 0.6667, 0.3333, 0.4849], ["Ga", 0.8333, 0.6667, 0.4849], ["Ga", 0.8333, 0.1667, 0.4849], ["N", 0.1667, 0.6667, 0.4713], ["N", 0.3333, 1.0, 0.4713], ["N", 0.1667, 0.1667, 0.4713], ["N", 0.3333, 0.5, 0.4713], ["N", 0.5, 0.8333, 0.4713], ["N", 0.5, 0.3333, 0.4713], ["N", 0.6667, 0.6667, 0.4713], ["N", 0.8333, 1.0, 0.4713], ["N", 0.6667, 0.1667, 0.4713], ["N", 0.8333, 0.5, 0.4713], ["N", 0.0, 0.8333, 0.4713], ["N", 1.0, 0.3333, 0.4713], ["Ga", 0.1667, 0.6667, 0.4298], ["Ga", 0.3333, 1.0, 0.4298], ["Ga", 0.1667, 0.1667, 0.4298], ["Ga", 0.3333, 0.5, 0.4298], ["Ga", 0.5, 0.8333, 0.4298], ["Ga", 0.5, 0.3333, 0.4298], ["Ga", 0.6667, 0.6667, 0.4298], ["Ga", 0.8333, 1.0, 0.4298], ["Ga", 0.6667, 0.1667, 0.4298], ["Ga", 0.8333, 0.5, 0.4298], ["Ga", 0.0, 0.8333, 0.4298], ["Ga", 1.0, 0.3333, 0.4298], ["N", 0.0, 0.5, 0.4162], ["N", 0.1667, 0.8333, 0.4162], ["N", 0.0, 0.0, 0.4162], ["N", 0.1667, 0.3333, 0.4162], ["N", 0.3333, 0.6667, 0.4162], ["N", 0.3333, 0.1667, 0.4162], ["N", 0.5, 0.5, 0.4162], ["N", 0.6667, 0.8333, 0.4162], ["N", 0.5, 0.0, 0.4162], ["N", 0.6667, 0.3333, 0.4162], ["N", 0.8333, 0.6667, 0.4162], ["N", 0.8333, 0.1667, 0.4162], ["Ga", 0.0, 0.5, 0.3747], ["Ga", 0.1667, 0.8333, 0.3747], ["Ga", 0.0, 0.0, 0.3747], ["Ga", 0.1667, 0.3333, 0.3747], ["Ga", 0.3333, 0.6667, 0.3747], ["Ga", 0.3333, 0.1667, 0.3747], ["Ga", 0.5, 0.5, 0.3747], ["Ga", 0.6667, 0.8333, 0.3747], ["Ga", 0.5, 0.0, 0.3747], ["Ga", 0.6667, 0.3333, 0.3747], ["Ga", 0.8333, 0.6667, 0.3747], ["Ga", 0.8333, 0.1667, 0.3747], ["N", 0.1667, 0.6667, 0.3611], ["N", 0.3333, 1.0, 0.3611], ["N", 0.1667, 0.1667, 0.3611], ["N", 0.3333, 0.5, 0.3611], ["N", 0.5, 0.8333, 0.3611], ["N", 0.5, 0.3333, 0.3611], ["N", 0.6667, 0.6667, 0.3611], ["N", 0.8333, 1.0, 0.3611], ["N", 0.6667, 0.1667, 0.3611], ["N", 0.8333, 0.5, 0.3611], ["N", 0.0, 0.8333, 0.3611], ["N", 1.0, 0.3333, 0.3611], ["H", 0.3333, 1.0, 0.3395], ["H", 0.1667, 0.1667, 0.3395], ["H", 0.3333, 0.5, 0.3395], ["H", 0.5, 0.8333, 0.3395], ["H", 0.6667, 0.6667, 0.3395], ["H", 0.6667, 0.1667, 0.3395], ["H", 0.8333, 0.5, 0.3395], ["H", 0.0, 0.8333, 0.3395], ["H", 1.0, 0.3333, 0.3395], ["Ga", 0.0004, 0.5018, 0.9997], ["Ga", 0.1681, 0.8278, 0.0012], ["Ga", 0.9991, 0.0048, 0.9999], ["Ga", 0.1617, 0.3134, 0.9996], ["Ga", 0.3339, 0.657, 0.0006], ["Ga", 0.3344, 0.1735, 0.0033], ["Ga", 0.5063, 0.4899, 0.0012], ["Ga", 0.6633, 0.8312, 0.9994], ["Ga", 0.503, 0.9994, 0.0008], ["Ga", 0.6645, 0.3365, 0.9978], ["Ga", 0.824, 0.6674, 0.9958], ["Ga", 0.831, 0.1636, 0.9993], ["N", 0.1696, 0.6656, 0.0146], ["N", 0.3337, 0.9998, 0.0113], ["N", 0.1638, 0.1572, 0.0169], ["N", 0.3326, 0.4869, 0.0123], ["N", 0.4956, 0.8303, 0.0134], ["N", 0.503, 0.3268, 0.0168], ["N", 0.6635, 0.6674, 0.0143], ["N", 0.8312, 0.9972, 0.0133], ["N", 0.6659, 0.1658, 0.0139], ["N", 0.8337, 0.5037, 0.0117], ["N", 0.0032, 0.8345, 0.0111], ["N", 0.0011, 0.3327, 0.0119], ["Ga", 0.1669, 0.6661, 0.0555], ["Ga", 0.3337, 0.0002, 0.0549], ["Ga", 0.1659, 0.1657, 0.0567], ["Ga", 0.3335, 0.4974, 0.0544], ["Ga", 0.4999, 0.8329, 0.0549], ["Ga", 0.5017, 0.3332, 0.0564], ["Ga", 0.667, 0.6671, 0.0548], ["Ga", 0.8329, 0.9996, 0.0547], ["Ga", 0.6669, 0.1676, 0.0548], ["Ga", 0.8325, 0.5007, 0.0536], ["Ga", 0.9995, 0.8332, 0.054], ["Ga", 0.0001, 0.3333, 0.0542], ["N", 0.0, 0.5, 0.0687], ["N", 0.1667, 0.8333, 0.0687], ["N", 0.0, 0.0, 0.0687], ["N", 0.1667, 0.3333, 0.0687], ["N", 0.3333, 0.6667, 0.0687], ["N", 0.3333, 0.1667, 0.0687], ["N", 0.5, 0.5, 0.0687], ["N", 0.6667, 0.8333, 0.0687], ["N", 0.5, 0.0, 0.0687], ["N", 0.6667, 0.3333, 0.0687], ["N", 0.8333, 0.6667, 0.0687], ["N", 0.8333, 0.1667, 0.0687], ["Ga", 0.0, 0.5, 0.1102], ["Ga", 0.1667, 0.8333, 0.1102], ["Ga", 0.0, 0.0, 0.1102], ["Ga", 0.1667, 0.3333, 0.1102], ["Ga", 0.3333, 0.6667, 0.1102], ["Ga", 0.3333, 0.1667, 0.1102], ["Ga", 0.5, 0.5, 0.1102], ["Ga", 0.6667, 0.8333, 0.1102], ["Ga", 0.5, 0.0, 0.1102], ["Ga", 0.6667, 0.3333, 0.1102], ["Ga", 0.8333, 0.6667, 0.1102], ["Ga", 0.8333, 0.1667, 0.1102], ["N", 0.1667, 0.6667, 0.1237], ["N", 0.3333, 1.0, 0.1237], ["N", 0.1667, 0.1667, 0.1237], ["N", 0.3333, 0.5, 0.1237], ["N", 0.5, 0.8333, 0.1237], ["N", 0.5, 0.3333, 0.1237], ["N", 0.6667, 0.6667, 0.1237], ["N", 0.8333, 1.0, 0.1237], ["N", 0.6667, 0.1667, 0.1237], ["N", 0.8333, 0.5, 0.1237], ["N", 0.0, 0.8333, 0.1237], ["N", 1.0, 0.3333, 0.1237], ["Ga", 0.1667, 0.6667, 0.1652], ["Ga", 0.3333, 1.0, 0.1652], ["Ga", 0.1667, 0.1667, 0.1652], ["Ga", 0.3333, 0.5, 0.1652], ["Ga", 0.5, 0.8333, 0.1652], ["Ga", 0.5, 0.3333, 0.1652], ["Ga", 0.6667, 0.6667, 0.1652], ["Ga", 0.8333, 1.0, 0.1652], ["Ga", 0.6667, 0.1667, 0.1652], ["Ga", 0.8333, 0.5, 0.1652], ["Ga", 0.0, 0.8333, 0.1652], ["Ga", 1.0, 0.3333, 0.1652], ["N", 0.0, 0.5, 0.1788], ["N", 0.1667, 0.8333, 0.1788], ["N", 0.0, 0.0, 0.1788], ["N", 0.1667, 0.3333, 0.1788], ["N", 0.3333, 0.6667, 0.1788], ["N", 0.3333, 0.1667, 0.1788], ["N", 0.5, 0.5, 0.1788], ["N", 0.6667, 0.8333, 0.1788], ["N", 0.5, 0.0, 0.1788], ["N", 0.6667, 0.3333, 0.1788], ["N", 0.8333, 0.6667, 0.1788], ["N", 0.8333, 0.1667, 0.1788], ["Ga", 0.0, 0.5, 0.2203], ["Ga", 0.1667, 0.8333, 0.2203], ["Ga", 0.0, 0.0, 0.2203], ["Ga", 0.1667, 0.3333, 0.2203], ["Ga", 0.3333, 0.6667, 0.2203], ["Ga", 0.3333, 0.1667, 0.2203], ["Ga", 0.5, 0.5, 0.2203], ["Ga", 0.6667, 0.8333, 0.2203], ["Ga", 0.5, 0.0, 0.2203], ["Ga", 0.6667, 0.3333, 0.2203], ["Ga", 0.8333, 0.6667, 0.2203], ["Ga", 0.8333, 0.1667, 0.2203], ["N", 0.1667, 0.6667, 0.2339], ["N", 0.3333, 1.0, 0.2339], ["N", 0.1667, 0.1667, 0.2339], ["N", 0.3333, 0.5, 0.2339], ["N", 0.5, 0.8333, 0.2339], ["N", 0.5, 0.3333, 0.2339], ["N", 0.6667, 0.6667, 0.2339], ["N", 0.8333, 1.0, 0.2339], ["N", 0.6667, 0.1667, 0.2339], ["N", 0.8333, 0.5, 0.2339], ["N", 0.0, 0.8333, 0.2339], ["N", 1.0, 0.3333, 0.2339], ["H", 0.3333, 1.0, 0.2555], ["H", 0.1667, 0.1667, 0.2555], ["H", 0.3333, 0.5, 0.2555], ["H", 0.5, 0.8333, 0.2555], ["H", 0.6667, 0.6667, 0.2555], ["H", 0.6667, 0.1667, 0.2555], ["H", 0.8333, 0.5, 0.2555], ["H", 0.0, 0.8333, 0.2555], ["H", 1.0, 0.3333, 0.2555], ["O", 0.9922, 0.5465, 0.7286], ["O", 0.881, 0.1551, 0.7311], ["O", 0.0421, 0.6613, 0.6785], ["O", 0.4806, 0.3238, 0.9244], ["Si", 0.8472, 0.9708, 0.8932], ["O", 0.6447, 0.3141, 0.6353], ["O", 0.3295, 0.8397, 0.8495], ["O", 0.2577, 0.0191, 0.8732], ["O", 0.7474, 0.8538, 0.6791], ["O", 0.5238, 0.0672, 0.8684], ["O", 0.5021, 0.0041, 0.9558], ["Si", 0.5602, 0.01, 0.669], ["Si", 0.1328, 0.3156, 0.8478], ["O", 0.9211, 0.4252, 0.898], ["Si", 0.1054, 0.6763, 0.7104], ["O", 0.2456, 0.2647, 0.6707], ["Ge", 0.7104, 0.7553, 0.9411], ["Si", 0.3534, 0.5444, 0.8064], ["O", 0.4844, 0.5186, 0.8069], ["Si", 0.6638, 0.1512, 0.9469], ["O", 0.7128, 0.7063, 0.7824], ["Si", 0.307, 0.4076, 0.653], ["O", 0.5022, 0.9814, 0.8051], ["O", 0.6855, 0.0664, 0.6929], ["Si", 0.6119, 0.4644, 0.9379], ["O", 0.5767, 0.0051, 0.6348], ["O", 0.7327, 0.0041, 0.8788], ["O", 0.1387, 0.827, 0.7226], ["O", 0.0615, 0.3448, 0.9323], ["O", 0.0195, 0.4133, 0.7737], ["O", 0.5219, 0.3571, 0.679], ["O", 0.4182, 0.4335, 0.6294], ["O", 0.8505, 0.8125, 0.6231], ["O", 0.9062, 0.64, 0.8755], ["O", 0.7647, 0.5023, 0.9257], ["O", 0.1725, 0.5988, 0.9147], ["O", 0.2452, 0.4514, 0.8307], ["Si", 0.6788, 0.1165, 0.8799], ["Si", 0.055, 0.1963, 0.9359], ["O", 0.3562, 0.9001, 0.9065], ["O", 0.2437, 0.8017, 0.7972], ["Si", 0.8228, 0.4471, 0.7298], ["O", 0.1153, 0.2217, 0.7746], ["O", 0.7553, 0.2897, 0.7195], ["Ge", 0.932, 0.5041, 0.7866], ["O", 0.6189, 0.6191, 0.7063], ["O", 0.9845, 0.2454, 0.8313], ["O", 0.2439, 0.6636, 0.708], ["Si", 0.0696, 0.437, 0.9047], ["Si", 0.3754, 0.8341, 0.8169], ["O", 0.1603, 0.3816, 0.6342], ["O", 0.6774, 0.1606, 0.9128], ["O", 0.0263, 0.5526, 0.9622], ["O", 0.7231, 0.5125, 0.8154], ["O", 0.0464, 0.161, 0.9699], ["Si", 0.3317, 0.2212, 0.9389], ["Si", 0.7593, 0.8588, 0.7699], ["Ge", 0.7186, 0.7524, 0.6489], ["Si", 0.8559, 0.2752, 0.8279], ["Ge", 0.1196, 0.0228, 0.8555], ["Si", 0.1136, 0.1055, 0.6656], ["O", 0.7756, 0.2374, 0.8577], ["O", 0.5806, 0.7446, 0.6296], ["O", 0.9813, 0.6839, 0.7861], ["Ge", 0.0157, 0.2497, 0.7067], ["O", 0.3678, 0.1635, 0.6352], ["O", 0.9947, 0.116, 0.6845], ["O", 0.1759, 0.0078, 0.7819], ["Ge", 0.3416, 0.6854, 0.6775], ["O", 0.6857, 0.422, 0.8737], ["O", 0.1852, 0.201, 0.8481], ["O", 0.075, 0.7606, 0.6268], ["O", 0.0626, 0.8835, 0.8313], ["Ge", 0.1139, 0.8455, 0.799], ["Si", 0.0689, 0.9196, 0.7124], ["Si", 0.6471, 0.5112, 0.6871], ["O", 0.7089, 0.8464, 0.7371], ["O", 0.4079, 0.7081, 0.8125], ["Si", 0.6435, 0.0439, 0.7863], ["O", 0.8795, 0.2155, 0.6331], ["Si", 0.3506, 0.9458, 0.9386], ["O", 0.1486, 0.3663, 0.7289], ["O", 0.6269, 0.4839, 0.9726], ["O", 0.0687, 0.0747, 0.6335], ["O", 0.7113, 0.594, 0.6573], ["Si", 0.1355, 0.3731, 0.7635], ["O", 0.3063, 0.0627, 0.9409], ["O", 0.2288, 0.8081, 0.9556], ["O", 0.6448, 0.2728, 0.9606], ["O", 0.4771, 0.8501, 0.681], ["O", 0.9255, 0.0828, 0.9182], ["O", 0.3329, 0.2727, 0.971], ["O", 0.6888, 0.9268, 0.7887], ["O", 0.581, 0.5886, 0.9296], ["Si", 0.0838, 0.0662, 0.7661], ["O", 0.633, 0.8284, 0.9613], ["Si", 0.6507, 0.6096, 0.8099], ["O", 0.1102, 0.0546, 0.7325], ["Si", 0.7269, 0.1342, 0.7242], ["O", 0.1179, 0.3768, 0.8784], ["O", 0.3004, 0.6183, 0.963], ["Si", 0.7436, 0.7824, 0.7096], ["O", 0.0012, 0.4937, 0.6341], ["O", 0.9017, 0.8099, 0.7139], ["O", 0.6289, 0.0672, 0.7523], ["O", 0.9616, 0.9763, 0.8714], ["O", 0.9121, 0.4407, 0.8215], ["Ge", 0.7622, 0.5726, 0.8515], ["Si", 0.3622, 0.9554, 0.874], ["O", 0.7656, 0.5098, 0.7065], ["Si", 0.0941, 0.6592, 0.6472], ["O", 0.3598, 0.5395, 0.6742], ["Si", 0.5058, 0.2381, 0.6551], ["O", 0.2834, 0.4966, 0.7754], ["O", 0.789, 0.4448, 0.7634], ["O", 0.925, 0.9523, 0.7735], ["O", 0.7689, 0.8193, 0.9071], ["O", 0.7839, 0.1351, 0.9617], ["O", 0.2537, 0.686, 0.6457], ["O", 0.8487, 0.7691, 0.9625], ["O", 0.4934, 0.1096, 0.6746], ["O", 0.012, 0.3668, 0.6807], ["Si", 0.1793, 0.6355, 0.9484], ["O", 0.6958, 0.6849, 0.8418], ["Si", 0.8235, 0.4939, 0.8951], ["Si", 0.0024, 0.3504, 0.6469], ["O", 0.1294, 0.9825, 0.6812], ["O", 0.198, 0.21, 0.9225], ["O", 0.7582, 0.1868, 0.8014]]}, "structure_after_r2scan": {"lattice_angstrom": [[9.567, 5.524, 0.0], [-9.567, 5.524, 0.0], [0.0, 0.0, 47.154]], "sites_fractional": [["Ga", 0.9965, 0.5005, 0.5919], ["Ga", 0.1624, 0.8342, 0.5931], ["Ga", 0.9943, 0.9945, 0.5994], ["Ga", 0.1659, 0.3342, 0.5931], ["Ga", 0.3349, 0.671, 0.5901], ["Ga", 0.3357, 0.17, 0.5975], ["Ga", 0.4948, 0.4977, 0.5946], ["Ga", 0.6604, 0.8267, 0.5953], ["Ga", 0.509, 0.005, 0.5987], ["Ga", 0.6626, 0.3346, 0.5971], ["Ga", 0.8394, 0.6848, 0.5944], ["Ga", 0.8317, 0.1679, 0.5958], ["N", 0.1663, 0.6662, 0.5806], ["N", 0.337, 0.9994, 0.5839], ["N", 0.1687, 0.169, 0.5822], ["N", 0.3306, 0.5033, 0.5805], ["N", 0.4993, 0.8378, 0.5812], ["N", 0.4994, 0.3337, 0.5812], ["N", 0.6613, 0.6608, 0.5805], ["N", 0.8298, 0.9996, 0.5834], ["N", 0.6684, 0.1713, 0.5821], ["N", 0.8313, 0.507, 0.5834], ["N", 0.0049, 0.8435, 0.5791], ["N", 0.9994, 0.3351, 0.5806], ["Ga", 0.1663, 0.667, 0.5389], ["Ga", 0.3353, 0.0011, 0.5414], ["Ga", 0.1672, 0.1656, 0.541], ["Ga", 0.3333, 0.4995, 0.5391], ["Ga", 0.5016, 0.8361, 0.5397], ["Ga", 0.4998, 0.3327, 0.5405], ["Ga", 0.6657, 0.6654, 0.5398], ["Ga", 0.8342, 0.0003, 0.5413], ["Ga", 0.6667, 0.1672, 0.5409], ["Ga", 0.8309, 0.5007, 0.5406], ["Ga", 0.0003, 0.8356, 0.5391], ["Ga", 0.9997, 0.3326, 0.5394], ["N", 0.0, 0.5, 0.5264], ["N", 0.1667, 0.8333, 0.5264], ["N", 0.0, 0.0, 0.5264], ["N", 0.1667, 0.3333, 0.5264], ["N", 0.3333, 0.6667, 0.5264], ["N", 0.3333, 0.1667, 0.5264], ["N", 0.5, 0.5, 0.5264], ["N", 0.6667, 0.8333, 0.5264], ["N", 0.5, 0.0, 0.5264], ["N", 0.6667, 0.3333, 0.5264], ["N", 0.8333, 0.6667, 0.5264], ["N", 0.8333, 0.1667, 0.5264], ["Ga", 0.0, 0.5, 0.4849], ["Ga", 0.1667, 0.8333, 0.4849], ["Ga", 0.0, 0.0, 0.4849], ["Ga", 0.1667, 0.3333, 0.4849], ["Ga", 0.3333, 0.6667, 0.4849], ["Ga", 0.3333, 0.1667, 0.4849], ["Ga", 0.5, 0.5, 0.4849], ["Ga", 0.6667, 0.8333, 0.4849], ["Ga", 0.5, 0.0, 0.4849], ["Ga", 0.6667, 0.3333, 0.4849], ["Ga", 0.8333, 0.6667, 0.4849], ["Ga", 0.8333, 0.1667, 0.4849], ["N", 0.1667, 0.6667, 0.4713], ["N", 0.3333, 1.0, 0.4713], ["N", 0.1667, 0.1667, 0.4713], ["N", 0.3333, 0.5, 0.4713], ["N", 0.5, 0.8333, 0.4713], ["N", 0.5, 0.3333, 0.4713], ["N", 0.6667, 0.6667, 0.4713], ["N", 0.8333, 1.0, 0.4713], ["N", 0.6667, 0.1667, 0.4713], ["N", 0.8333, 0.5, 0.4713], ["N", 0.0, 0.8333, 0.4713], ["N", 1.0, 0.3333, 0.4713], ["Ga", 0.1667, 0.6667, 0.4298], ["Ga", 0.3333, 1.0, 0.4298], ["Ga", 0.1667, 0.1667, 0.4298], ["Ga", 0.3333, 0.5, 0.4298], ["Ga", 0.5, 0.8333, 0.4298], ["Ga", 0.5, 0.3333, 0.4298], ["Ga", 0.6667, 0.6667, 0.4298], ["Ga", 0.8333, 1.0, 0.4298], ["Ga", 0.6667, 0.1667, 0.4298], ["Ga", 0.8333, 0.5, 0.4298], ["Ga", 0.0, 0.8333, 0.4298], ["Ga", 1.0, 0.3333, 0.4298], ["N", 0.0, 0.5, 0.4162], ["N", 0.1667, 0.8333, 0.4162], ["N", 0.0, 0.0, 0.4162], ["N", 0.1667, 0.3333, 0.4162], ["N", 0.3333, 0.6667, 0.4162], ["N", 0.3333, 0.1667, 0.4162], ["N", 0.5, 0.5, 0.4162], ["N", 0.6667, 0.8333, 0.4162], ["N", 0.5, 0.0, 0.4162], ["N", 0.6667, 0.3333, 0.4162], ["N", 0.8333, 0.6667, 0.4162], ["N", 0.8333, 0.1667, 0.4162], ["Ga", 0.0, 0.5, 0.3747], ["Ga", 0.1667, 0.8333, 0.3747], ["Ga", 0.0, 0.0, 0.3747], ["Ga", 0.1667, 0.3333, 0.3747], ["Ga", 0.3333, 0.6667, 0.3747], ["Ga", 0.3333, 0.1667, 0.3747], ["Ga", 0.5, 0.5, 0.3747], ["Ga", 0.6667, 0.8333, 0.3747], ["Ga", 0.5, 0.0, 0.3747], ["Ga", 0.6667, 0.3333, 0.3747], ["Ga", 0.8333, 0.6667, 0.3747], ["Ga", 0.8333, 0.1667, 0.3747], ["N", 0.1667, 0.6667, 0.3611], ["N", 0.3333, 1.0, 0.3611], ["N", 0.1667, 0.1667, 0.3611], ["N", 0.3333, 0.5, 0.3611], ["N", 0.5, 0.8333, 0.3611], ["N", 0.5, 0.3333, 0.3611], ["N", 0.6667, 0.6667, 0.3611], ["N", 0.8333, 1.0, 0.3611], ["N", 0.6667, 0.1667, 0.3611], ["N", 0.8333, 0.5, 0.3611], ["N", 0.0, 0.8333, 0.3611], ["N", 1.0, 0.3333, 0.3611], ["H", 0.3333, 1.0, 0.3395], ["H", 0.1667, 0.1667, 0.3395], ["H", 0.3333, 0.5, 0.3395], ["H", 0.5, 0.8333, 0.3395], ["H", 0.6667, 0.6667, 0.3395], ["H", 0.6667, 0.1667, 0.3395], ["H", 0.8333, 0.5, 0.3395], ["H", 0.0, 0.8333, 0.3395], ["H", 1.0, 0.3333, 0.3395], ["Ga", 0.0009, 0.5023, 0.9997], ["Ga", 0.168, 0.8283, 0.0013], ["Ga", 0.9991, 0.0051, 0.9999], ["Ga", 0.1617, 0.3139, 0.9995], ["Ga", 0.3339, 0.657, 0.0006], ["Ga", 0.3341, 0.1741, 0.0033], ["Ga", 0.5062, 0.4897, 0.0011], ["Ga", 0.6636, 0.8309, 0.9995], ["Ga", 0.5028, 0.9997, 0.0009], ["Ga", 0.6644, 0.3364, 0.9978], ["Ga", 0.8241, 0.6672, 0.996], ["Ga", 0.8312, 0.1636, 0.9993], ["N", 0.1702, 0.6663, 0.0146], ["N", 0.3338, 0.0006, 0.0113], ["N", 0.1637, 0.1579, 0.0169], ["N", 0.3329, 0.4872, 0.0122], ["N", 0.4958, 0.8307, 0.0132], ["N", 0.5031, 0.3269, 0.0168], ["N", 0.6635, 0.667, 0.0143], ["N", 0.8312, 0.9973, 0.0133], ["N", 0.666, 0.1658, 0.0139], ["N", 0.8338, 0.5032, 0.0118], ["N", 0.0029, 0.8347, 0.0113], ["N", 0.001, 0.3327, 0.0119], ["Ga", 0.1669, 0.6661, 0.0554], ["Ga", 0.3337, 0.0003, 0.0549], ["Ga", 0.1659, 0.1657, 0.0567], ["Ga", 0.3335, 0.4974, 0.0544], ["Ga", 0.4999, 0.833, 0.0549], ["Ga", 0.5017, 0.3332, 0.0564], ["Ga", 0.667, 0.6672, 0.0549], ["Ga", 0.8329, 0.9996, 0.0547], ["Ga", 0.6669, 0.1676, 0.0548], ["Ga", 0.8325, 0.5006, 0.0537], ["Ga", 0.9995, 0.8333, 0.054], ["Ga", 0.0, 0.3333, 0.0542], ["N", 0.0, 0.5, 0.0687], ["N", 0.1667, 0.8333, 0.0687], ["N", 0.0, 0.0, 0.0687], ["N", 0.1667, 0.3333, 0.0687], ["N", 0.3333, 0.6667, 0.0687], ["N", 0.3333, 0.1667, 0.0687], ["N", 0.5, 0.5, 0.0687], ["N", 0.6667, 0.8333, 0.0687], ["N", 0.5, 0.0, 0.0687], ["N", 0.6667, 0.3333, 0.0687], ["N", 0.8333, 0.6667, 0.0687], ["N", 0.8333, 0.1667, 0.0687], ["Ga", 0.0, 0.5, 0.1102], ["Ga", 0.1667, 0.8333, 0.1102], ["Ga", 0.0, 0.0, 0.1102], ["Ga", 0.1667, 0.3333, 0.1102], ["Ga", 0.3333, 0.6667, 0.1102], ["Ga", 0.3333, 0.1667, 0.1102], ["Ga", 0.5, 0.5, 0.1102], ["Ga", 0.6667, 0.8333, 0.1102], ["Ga", 0.5, 0.0, 0.1102], ["Ga", 0.6667, 0.3333, 0.1102], ["Ga", 0.8333, 0.6667, 0.1102], ["Ga", 0.8333, 0.1667, 0.1102], ["N", 0.1667, 0.6667, 0.1237], ["N", 0.3333, 1.0, 0.1237], ["N", 0.1667, 0.1667, 0.1237], ["N", 0.3333, 0.5, 0.1237], ["N", 0.5, 0.8333, 0.1237], ["N", 0.5, 0.3333, 0.1237], ["N", 0.6667, 0.6667, 0.1237], ["N", 0.8333, 1.0, 0.1237], ["N", 0.6667, 0.1667, 0.1237], ["N", 0.8333, 0.5, 0.1237], ["N", 0.0, 0.8333, 0.1237], ["N", 1.0, 0.3333, 0.1237], ["Ga", 0.1667, 0.6667, 0.1652], ["Ga", 0.3333, 1.0, 0.1652], ["Ga", 0.1667, 0.1667, 0.1652], ["Ga", 0.3333, 0.5, 0.1652], ["Ga", 0.5, 0.8333, 0.1652], ["Ga", 0.5, 0.3333, 0.1652], ["Ga", 0.6667, 0.6667, 0.1652], ["Ga", 0.8333, 1.0, 0.1652], ["Ga", 0.6667, 0.1667, 0.1652], ["Ga", 0.8333, 0.5, 0.1652], ["Ga", 0.0, 0.8333, 0.1652], ["Ga", 1.0, 0.3333, 0.1652], ["N", 0.0, 0.5, 0.1788], ["N", 0.1667, 0.8333, 0.1788], ["N", 0.0, 0.0, 0.1788], ["N", 0.1667, 0.3333, 0.1788], ["N", 0.3333, 0.6667, 0.1788], ["N", 0.3333, 0.1667, 0.1788], ["N", 0.5, 0.5, 0.1788], ["N", 0.6667, 0.8333, 0.1788], ["N", 0.5, 0.0, 0.1788], ["N", 0.6667, 0.3333, 0.1788], ["N", 0.8333, 0.6667, 0.1788], ["N", 0.8333, 0.1667, 0.1788], ["Ga", 0.0, 0.5, 0.2203], ["Ga", 0.1667, 0.8333, 0.2203], ["Ga", 0.0, 0.0, 0.2203], ["Ga", 0.1667, 0.3333, 0.2203], ["Ga", 0.3333, 0.6667, 0.2203], ["Ga", 0.3333, 0.1667, 0.2203], ["Ga", 0.5, 0.5, 0.2203], ["Ga", 0.6667, 0.8333, 0.2203], ["Ga", 0.5, 0.0, 0.2203], ["Ga", 0.6667, 0.3333, 0.2203], ["Ga", 0.8333, 0.6667, 0.2203], ["Ga", 0.8333, 0.1667, 0.2203], ["N", 0.1667, 0.6667, 0.2339], ["N", 0.3333, 1.0, 0.2339], ["N", 0.1667, 0.1667, 0.2339], ["N", 0.3333, 0.5, 0.2339], ["N", 0.5, 0.8333, 0.2339], ["N", 0.5, 0.3333, 0.2339], ["N", 0.6667, 0.6667, 0.2339], ["N", 0.8333, 1.0, 0.2339], ["N", 0.6667, 0.1667, 0.2339], ["N", 0.8333, 0.5, 0.2339], ["N", 0.0, 0.8333, 0.2339], ["N", 1.0, 0.3333, 0.2339], ["H", 0.3333, 1.0, 0.2555], ["H", 0.1667, 0.1667, 0.2555], ["H", 0.3333, 0.5, 0.2555], ["H", 0.5, 0.8333, 0.2555], ["H", 0.6667, 0.6667, 0.2555], ["H", 0.6667, 0.1667, 0.2555], ["H", 0.8333, 0.5, 0.2555], ["H", 0.0, 0.8333, 0.2555], ["H", 1.0, 0.3333, 0.2555], ["O", 0.9902, 0.5442, 0.7287], ["O", 0.8794, 0.1543, 0.7313], ["O", 0.0401, 0.6591, 0.6787], ["O", 0.4805, 0.3237, 0.9242], ["Si", 0.8474, 0.97, 0.893], ["O", 0.6447, 0.3138, 0.6354], ["O", 0.3301, 0.8383, 0.8496], ["O", 0.2579, 0.0178, 0.873], ["O", 0.7471, 0.853, 0.6794], ["O", 0.5242, 0.0667, 0.8684], ["O", 0.5024, 0.0047, 0.9558], ["Si", 0.5592, 0.009, 0.6691], ["Si", 0.1327, 0.3143, 0.8478], ["O", 0.9213, 0.4252, 0.8979], ["Si", 0.1034, 0.6738, 0.7105], ["O", 0.244, 0.2632, 0.671], ["Ge", 0.7106, 0.754, 0.9408], ["Si", 0.3537, 0.5425, 0.8064], ["O", 0.4848, 0.5172, 0.8071], ["Si", 0.6641, 0.1514, 0.9468], ["O", 0.713, 0.7054, 0.7827], ["Si", 0.3051, 0.4059, 0.6533], ["O", 0.5022, 0.9795, 0.8052], ["O", 0.6842, 0.0651, 0.693], ["Si", 0.6116, 0.464, 0.9377], ["O", 0.5757, 0.0042, 0.6349], ["O", 0.7329, 0.0037, 0.8788], ["O", 0.137, 0.8245, 0.7228], ["O", 0.0617, 0.3445, 0.9321], ["O", 0.0202, 0.4112, 0.7738], ["O", 0.5208, 0.3559, 0.6791], ["O", 0.4167, 0.432, 0.6297], ["O", 0.8511, 0.811, 0.6236], ["O", 0.906, 0.6403, 0.8755], ["O", 0.7647, 0.502, 0.9257], ["O", 0.1728, 0.5988, 0.9146], ["O", 0.2452, 0.4497, 0.8307], ["Si", 0.6792, 0.1163, 0.8798], ["Si", 0.0552, 0.1959, 0.9357], ["O", 0.3573, 0.9001, 0.9064], ["O", 0.2438, 0.7997, 0.7974], ["Si", 0.8209, 0.4453, 0.7301], ["O", 0.1159, 0.2198, 0.7747], ["O", 0.7533, 0.288, 0.7196], ["Ge", 0.9321, 0.5017, 0.7865], ["O", 0.6178, 0.6181, 0.7065], ["O", 0.9844, 0.2438, 0.8313], ["O", 0.2421, 0.6614, 0.7082], ["Si", 0.0699, 0.437, 0.9046], ["Si", 0.3757, 0.8321, 0.8169], ["O", 0.1584, 0.3797, 0.6345], ["O", 0.6777, 0.1606, 0.9128], ["O", 0.0271, 0.5529, 0.9623], ["O", 0.7239, 0.5122, 0.8158], ["O", 0.0471, 0.1611, 0.9696], ["Si", 0.3318, 0.221, 0.9386], ["Si", 0.7596, 0.8577, 0.7702], ["Ge", 0.7187, 0.7519, 0.6493], ["Si", 0.8561, 0.2739, 0.8278], ["Ge", 0.1195, 0.0214, 0.8554], ["Si", 0.1121, 0.1038, 0.6659], ["O", 0.776, 0.237, 0.8577], ["O", 0.581, 0.7449, 0.6301], ["O", 0.9815, 0.6814, 0.7861], ["Ge", 0.0144, 0.248, 0.7069], ["O", 0.3678, 0.1628, 0.6353], ["O", 0.9933, 0.1139, 0.6849], ["O", 0.1759, 0.0056, 0.782], ["Ge", 0.34, 0.684, 0.6778], ["O", 0.6853, 0.4213, 0.8738], ["O", 0.1848, 0.1996, 0.8483], ["O", 0.074, 0.7591, 0.627], ["O", 0.0633, 0.8821, 0.8313], ["Ge", 0.1139, 0.8433, 0.7989], ["Si", 0.0679, 0.9175, 0.7126], ["Si", 0.6456, 0.5098, 0.6874], ["O", 0.7088, 0.8454, 0.7374], ["O", 0.408, 0.7061, 0.8126], ["Si", 0.6433, 0.0425, 0.7864], ["O", 0.8775, 0.2137, 0.6333], ["Si", 0.3512, 0.946, 0.9384], ["O", 0.1482, 0.3636, 0.729], ["O", 0.6261, 0.4836, 0.9723], ["O", 0.0674, 0.0732, 0.6338], ["O", 0.7101, 0.593, 0.6576], ["Si", 0.1363, 0.371, 0.7636], ["O", 0.3067, 0.0626, 0.9407], ["O", 0.2299, 0.8084, 0.9555], ["O", 0.6446, 0.2727, 0.9606], ["O", 0.4756, 0.849, 0.6811], ["O", 0.9258, 0.0822, 0.9179], ["O", 0.3332, 0.2726, 0.9707], ["O", 0.6892, 0.9259, 0.7889], ["O", 0.5808, 0.5879, 0.9293], ["Si", 0.0841, 0.0644, 0.7663], ["O", 0.6328, 0.8257, 0.9614], ["Si", 0.651, 0.6088, 0.8102], ["O", 0.1096, 0.0524, 0.7327], ["Si", 0.7253, 0.1329, 0.7244], ["O", 0.1177, 0.376, 0.8783], ["O", 0.3005, 0.6185, 0.9629], ["Si", 0.743, 0.7812, 0.7098], ["O", 0.9993, 0.4918, 0.6343], ["O", 0.9008, 0.8081, 0.7141], ["O", 0.628, 0.0657, 0.7525], ["O", 0.9615, 0.9752, 0.8712], ["O", 0.9133, 0.4395, 0.8214], ["Ge", 0.7613, 0.5719, 0.8517], ["Si", 0.3627, 0.9546, 0.8739], ["O", 0.7637, 0.5082, 0.7068], ["Si", 0.0921, 0.6571, 0.6474], ["O", 0.3579, 0.5378, 0.6745], ["Si", 0.5058, 0.2376, 0.6552], ["O", 0.2841, 0.4948, 0.7754], ["O", 0.7879, 0.4425, 0.7636], ["O", 0.9252, 0.9508, 0.7737], ["O", 0.7691, 0.8186, 0.907], ["O", 0.784, 0.1356, 0.9618], ["O", 0.2516, 0.6835, 0.646], ["O", 0.848, 0.7666, 0.9623], ["O", 0.493, 0.109, 0.6747], ["O", 0.0103, 0.3647, 0.6809], ["Si", 0.1798, 0.6356, 0.9483], ["O", 0.6952, 0.684, 0.8421], ["Si", 0.8236, 0.494, 0.8951], ["Si", 0.0003, 0.3485, 0.6471], ["O", 0.1283, 0.981, 0.6814], ["O", 0.1982, 0.2097, 0.9222], ["O", 0.7582, 0.1854, 0.8014]]}, "definitions": "The barrier for holes is the channel's valence edge less the insulator's, and that for electrons is the insulator's conduction edge less the channel's. By our own rule, the glass's valence edge passes over one filled level for every 20 anions, which in oxides usually puts it 0.2 to 0.7 eV under the highest, and with nitrogen can put it further. Its conduction edge passes over up to as many empty levels that are spread over fewer than ten atoms.", "run_times": ["r²SCAN and HSE06 on the channel's crystal (4 atoms): 11 s on 16 vCPUs (Intel Xeon).", "melt, quench and vibrations of the glass with PET-MAD, 6 runs (120 atoms): 2,476 to 2,564 s each on 4 vCPUs (AMD EPYC).", "r²SCAN relaxation of the glass in the DFT code, 5 runs (120 atoms): 98 to 581 s each on 16 vCPUs (AMD EPYC, Intel Xeon).", "levels of the glass in the DFT code, once with HSE06 and twice with dielectric-dependent PBE0, 5 runs (120 atoms): 268 to 457 s each on 16 vCPUs (AMD EPYC, Intel Xeon).", "r²SCAN relaxation of the glass in the DFT code, with no result: 325 s on 16 vCPUs (AMD EPYC).", "melt and quench of the insulator on the channel with PET-MAD, 10 runs (297 atoms): 1,249 to 1,980 s each on 16 vCPUs (AMD EPYC).", "r²SCAN relaxation of the stack in the DFT code, 10 runs (387 atoms): 276 to 650 s each on 16 vCPUs (AMD EPYC, Intel Xeon)."]}